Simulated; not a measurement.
{"subject": "A step of wet etching: the Si–O bond of Si(OH)₃–OSi(OH)₃, attacked in water by water, helped by ethylenediamine, with 3 further water molecules", "context": "The cluster is a free molecule that stands for one site of SiO₂, with no lattice to hold it. The etchant is met in amine etchants and strippers. Clusters and etchants are crossed systematically, so this needn't be a workable etch, and one step's rate isn't a film's etch rate.", "cluster_smiles": "O[Si](O)(O)[O:2][Si:1](O)(O)O", "etchant_smiles": "[OH2:3].NCCN", "numbered_atoms": "1 is the centre, 2 leaves it, and 3 or an atom like it attacks. Protons on N, O, S and halogens are free to move, so the names are of the starting forms.", "total_charge": 0, "method": {"search": "A learned potential (OrbMol-v2), with a correction for the solvent that we fitted to DFT, searched at random for the complexes, intermediates and saddles, with protons passing directly or by way of the other molecules. It kept only paths on which the named etchant breaks the named bond, though a water may bind the centre too, and which leave the cluster's other bonds whole. So an attack by another of the molecules, on another bond or on a capping group may be faster. Most of that search ran on a quicker network that we taught to copy the potential, which then refined the lowest. All structures are closed shells, so no path by way of radicals, or of the solid's own electrons and holes, was searched.", "structures_and_vibrations": "B3LYP-D4 in PySCF, in a C-PCM continuum of water with SMD's radii (but at least 2 Å for metals), then converged the lowest candidates, followed each saddle downhill to both its ends by relaxations in short steps, and gave the vibrations, by differences of its forces. Its basis is def2-SVP on H to F, and def2-TZVP on heavier atoms without the main groups' f functions, with diffuse functions on N, chalcogens and halogens. Every structure, vibration and energy here is from DFT or beyond. ", "energies": "Final energies are single points by PySCF, in the def2-TZVPD basis with density fitting, in SMD's continuum of water at 25 °C, with SMD18's radii for Br and I and at least 2 Å for each metal. Elements past Kr have def2's scalar-relativistic core potentials, and there is no other relativity, no spin–orbit coupling and no counterpoise correction. The second continuum is C-PCM, with 1.2 times the van der Waals radii (1.32 Å for H, and at least 2.4 Å for metals) and no surface tensions. The values in a vacuum are on the same structures. There most ions with two or more negative charges don't bind their last electrons, which only the basis holds in. CCSD(T) is a composite estimate of its basis limit in a vacuum, with ωB97M-V's solvation energy added: Hartree–Fock in quadruple zeta, MP2's correlation extrapolated from triple and quadruple zeta (both by PySCF), and Psi4's DLPNO-CCSD(T) less its local MP2 in triple zeta, with its normal cut-offs, but for a tight one on pairs and looser ones on triples. The bases are jun-cc-pV(n+d)Z for H, B to F and Al to Cl, cc-pwCVnZ for the d block, and aug-cc-pwCVnZ less its highest diffuse shell for the heavier p block, with core potentials from Cu on. The d block's outer cores and the heavier p block's d shells are correlated, and other cores are frozen. On 14 small reactions of ours, the local approximation was 0.014 eV (0.6% of their mean size) from canonical CCSD(T) on average, and at most 0.04 eV (3%), and bound every complex a little too weakly.", "charges_and_bond_orders": "Charges, Wiberg's bond orders (both in intrinsic atomic orbitals) and frontier levels are ωB97M-V's in SMD. Atoms are numbered by their lines in that point's own structure, and angles are in degrees.", "free_energies": "A free energy adds to each method's energy the zero-point and thermal terms of a rigid rotor and harmonic oscillator, with Grimme's free-rotor entropy for soft modes, at 1 mol/L. Each state is the lowest arrangement that was found for it, with no symmetry number or entropy of conformers, so values are for one bond. Changes of conformer and of hydrogen bonds, the moves of protons away from an intermediate's centre or within the reactants' and products' complexes, and a metal's uptake of water are all taken to be fast.", "barriers_and_rates": "The barrier is the largest rise in free energy along the path, from the separate reactants, their complex, or any intermediate that is reached before that rise's top. B3LYP-D4, with estimated thermal terms, judges which minima off the path are so reached. But where such a minimum seemed deep enough to raise the barrier, and its way in lay within about 30 kJ/mol of that top, ωB97M-V at 25 °C settles it for all methods. Every method's barrier is along the path that is lowest by ωB97M-V, which needn't be its own lowest. Rates are Eyring's, with no tunnelling or recrossing. The continuum is that of pure water at 25 °C at every temperature, which is a rough stand-in for a hot or concentrated bath, and its own entropy is counted in the energy. Bringing molecules together costs a gas's entropy here, so a barrier from the separate reactants probably grows too fast with temperature, by roughly 15 kJ/mol in 100 K, and these rates give no reliable activation energy."}, "known_errors": "These calculations missed their check against measurements, in every method. On 31 measured rates of molecules in water, ωB97M-V's barriers are 13 kJ/mol (17%) off on average, which is over a hundredfold in rate. It orders 49 of 53 clearly different pairs of molecules' rates rightly, but its differences are about as far off as the measured ones are large. Against 19 etch rates of Si, Ge and their compounds, each taken as one site's barrier, it's 27 kJ/mol (30%) off, and orders only 16 of 21 clear pairs rightly, so it doesn't predict selectivities. Its 22 activation energies are 30 kJ/mol (51%) too low on average. No molecule tested an oxidation, fluoride's attack on Si, or any bond of Si or Ge but Si–O, and nothing tested HfO₂, ZrO₂, a low-k film or any III–V compound but AlN. For Si–O bonds, ωB97M-V's barriers are 13 kJ/mol (19%) too high on average for four methylsiloxanes with H₃O⁺ and OH⁻, but 30 (30%) too low against six etch rates of silica. Water's own path also runs in such a bath, so a barrier above water's doesn't mean that this etchant slows the step. In our own tests, three new searches in place of the one, with an earlier and less thorough way of following them up, moved 102 barriers by 4 kJ/mol (6%) on average, 13 of them by over 10, and by at most 26. Converging and vibrating the structures again in a triple-zeta basis on every atom moved 21 smaller cases' barriers by 1.2 kJ/mol (1.4%) on average, and by at most 4. The forces leave out the grid's response. Adding it, on a finer grid, moved 34 structures' free energies by 0.3 kJ/mol on average (0.4% of a typical barrier), and by at most 3.", "separate_reactants": {"about": "The zero of every level is the cluster alone at 1 mol/L, and the etchant together with its waters at 1 mol/L, each in the continuum.", "cluster": {"centre": "Si6", "centre's_charge": 1.98, "centre's_neighbours": [{"atoms": "Si6–O5", "group": "O(Si), which leaves", "length_ang": 1.624, "bond_order": 0.7, "charge": -1.03, "hydrogen_bonds_accepted": 0}, {"atoms": "Si6–O7", "group": "OH", "length_ang": 1.631, "bond_order": 0.75, "charge": -0.92, "hydrogen_bonds_accepted": 0, "angle_from_the_leaving_atom": 113}, {"atoms": "Si6–O8", "group": "OH", "length_ang": 1.633, "bond_order": 0.75, "charge": -0.92, "hydrogen_bonds_accepted": 0, "angle_from_the_leaving_atom": 106}, {"atoms": "Si6–O9", "group": "OH", "length_ang": 1.634, "bond_order": 0.76, "charge": -0.92, "hydrogen_bonds_accepted": 0, "angle_from_the_leaving_atom": 110}], "highest_filled_eV": -11.518, "lowest_empty_eV": 0.468}, "etchant_with_its_waters": {"molecules": "C₂H₈N₂ + 4 H₂O", "highest_filled_eV": -9.673}}, "mechanism": "associative: the centre takes a new group, and the bond breaks afterwards", "lowest_path_found": [{"point": "the reactants' complex", "molecules": "Si₂H₄O₇²⁻ + C₂H₁₀N₂²⁺ + 4 H₂O", "free_energy_at_25_C_kJ_per_mol": {"ωB97M-V": 1.3, "PBE0-D3(BJ)": -13.9, "r²SCAN-D4": -17.2, "LC-ωPBE-D3(BJ)": -4.5, "ωB97M-V in C-PCM": 5.3}, "energy_without_thermal_terms_by_ωB97M-V_kJ_per_mol": -84.3, "centre": "Si6", "centre's_charge": 1.88, "centre's_neighbours": [{"atoms": "Si6–O5", "group": "O(Si), which leaves", "length_ang": 1.645, "bond_order": 0.69, "charge": -1.04, "hydrogen_bonds_accepted": 0}, {"atoms": "Si6–O7", "group": "OH", "length_ang": 1.658, "bond_order": 0.71, "charge": -0.93, "hydrogen_bonds_accepted": 0, "angle_from_the_leaving_atom": 106}, {"atoms": "Si6–O8", "group": "O", "length_ang": 1.578, "bond_order": 0.98, "charge": -1.09, "hydrogen_bonds_accepted": 2, "angle_from_the_leaving_atom": 115}, {"atoms": "Si6–O9", "group": "OH", "length_ang": 1.676, "bond_order": 0.66, "charge": -0.91, "hydrogen_bonds_accepted": 1, "angle_from_the_leaving_atom": 106}]}, {"point": "saddle 1", "what": "Between the two ends of its descents, Si6–O16 forms and H37 moves from O16 to N11.", "unstable_mode_per_cm": "123i", "that_mode_mostly_changes": ["Si6–O16", "N11–H37"], "free_energy_at_25_C_kJ_per_mol": {"ωB97M-V": 38.1, "PBE0-D3(BJ)": 34.0, "r²SCAN-D4": 26.5, "LC-ωPBE-D3(BJ)": 38.3, "ωB97M-V in C-PCM": 35.2}, "energy_without_thermal_terms_by_ωB97M-V_kJ_per_mol": -43.2, "centre": "Si6", "centre's_charge": 1.89, "centre's_neighbours": [{"atoms": "Si6–O5", "group": "O(Si), which leaves", "length_ang": 1.637, "bond_order": 0.68, "charge": -1.03, "hydrogen_bonds_accepted": 0}, {"atoms": "Si6–O7", "group": "OH", "length_ang": 1.659, "bond_order": 0.73, "charge": -0.91, "hydrogen_bonds_accepted": 0, "angle_from_the_leaving_atom": 118}, {"atoms": "Si6–O8", "group": "OH", "length_ang": 1.714, "bond_order": 0.62, "charge": -0.89, "hydrogen_bonds_accepted": 1, "angle_from_the_leaving_atom": 96}, {"atoms": "Si6–O9", "group": "OH", "length_ang": 1.664, "bond_order": 0.72, "charge": -0.92, "hydrogen_bonds_accepted": 0, "angle_from_the_leaving_atom": 119}, {"atoms": "Si6–O16", "group": "OH₂", "length_ang": 2.111, "bond_order": 0.29, "charge": -0.72, "hydrogen_bonds_accepted": 1, "angle_from_the_leaving_atom": 83}], "other_changing_bonds": [{"atoms": "N11–H37", "length_ang": 1.496, "bond_order": 0.27}, {"atoms": "O16–H37", "length_ang": 1.077, "bond_order": 0.58}]}, {"point": "intermediate 1", "what": "an adduct", "molecules": "Si₂H₆O₈²⁻ + C₂H₁₀N₂²⁺ + 3 H₂O", "free_energy_at_25_C_kJ_per_mol": {"ωB97M-V": 28.5, "PBE0-D3(BJ)": 23.1, "r²SCAN-D4": 14.0, "LC-ωPBE-D3(BJ)": 23.0, "ωB97M-V in C-PCM": 35.1}, "energy_without_thermal_terms_by_ωB97M-V_kJ_per_mol": -66.5, "centre": "Si6", "centre's_charge": 1.86, "centre's_neighbours": [{"atoms": "Si6–O5", "group": "O(Si), which leaves", "length_ang": 1.66, "bond_order": 0.65, "charge": -1.04, "hydrogen_bonds_accepted": 0}, {"atoms": "Si6–O7", "group": "OH", "length_ang": 1.693, "bond_order": 0.69, "charge": -0.93, "hydrogen_bonds_accepted": 0, "angle_from_the_leaving_atom": 122}, {"atoms": "Si6–O8", "group": "OH", "length_ang": 1.781, "bond_order": 0.55, "charge": -0.9, "hydrogen_bonds_accepted": 1, "angle_from_the_leaving_atom": 90}, {"atoms": "Si6–O9", "group": "OH", "length_ang": 1.693, "bond_order": 0.69, "charge": -0.93, "hydrogen_bonds_accepted": 0, "angle_from_the_leaving_atom": 118}, {"atoms": "Si6–O16", "group": "OH", "length_ang": 1.82, "bond_order": 0.5, "charge": -0.86, "hydrogen_bonds_accepted": 2, "angle_from_the_leaving_atom": 89}]}, {"point": "saddle 2", "what": "Between the two ends of its descents, Si6–O5 breaks.", "unstable_mode_per_cm": "150i", "that_mode_mostly_changes": ["O5–Si6"], "free_energy_at_25_C_kJ_per_mol": {"ωB97M-V": 40.2, "PBE0-D3(BJ)": 38.9, "r²SCAN-D4": 32.0, "LC-ωPBE-D3(BJ)": 41.0, "ωB97M-V in C-PCM": 43.4}, "energy_without_thermal_terms_by_ωB97M-V_kJ_per_mol": -48.4, "centre": "Si6", "centre's_charge": 1.87, "centre's_neighbours": [{"atoms": "Si6–O5", "group": "O(Si), which leaves", "length_ang": 2.207, "bond_order": 0.27, "charge": -1.04, "hydrogen_bonds_accepted": 2}, {"atoms": "Si6–O7", "group": "OH", "length_ang": 1.658, "bond_order": 0.74, "charge": -0.91, "hydrogen_bonds_accepted": 0, "angle_from_the_leaving_atom": 85}, {"atoms": "Si6–O8", "group": "OH", "length_ang": 1.662, "bond_order": 0.7, "charge": -0.89, "hydrogen_bonds_accepted": 1, "angle_from_the_leaving_atom": 83}, {"atoms": "Si6–O9", "group": "OH", "length_ang": 1.668, "bond_order": 0.7, "charge": -0.9, "hydrogen_bonds_accepted": 1, "angle_from_the_leaving_atom": 84}, {"atoms": "Si6–O17", "group": "OH", "length_ang": 1.693, "bond_order": 0.65, "charge": -0.95, "hydrogen_bonds_accepted": 0, "angle_from_the_leaving_atom": 175}]}, {"point": "the products' complex", "molecules": "SiH₃O₄⁻ + SiH₄O₄ + C₂H₉N₂⁺ + 3 H₂O", "free_energy_at_25_C_kJ_per_mol": {"ωB97M-V": 0.7, "PBE0-D3(BJ)": -11.7, "r²SCAN-D4": -14.9, "LC-ωPBE-D3(BJ)": -1.1, "ωB97M-V in C-PCM": 0.7}, "energy_without_thermal_terms_by_ωB97M-V_kJ_per_mol": -80.6, "centre": "Si6", "centre's_charge": 1.93, "centre's_neighbours": [{"atoms": "Si6–O5", "group": "O(Si), which leaves", "length_ang": 3.559, "bond_order": 0, "charge": -1.04, "hydrogen_bonds_accepted": 3}, {"atoms": "Si6–O7", "group": "OH", "length_ang": 1.665, "bond_order": 0.68, "charge": -0.89, "hydrogen_bonds_accepted": 1}, {"atoms": "Si6–O8", "group": "OH", "length_ang": 1.643, "bond_order": 0.74, "charge": -0.92, "hydrogen_bonds_accepted": 0}, {"atoms": "Si6–O9", "group": "OH", "length_ang": 1.618, "bond_order": 0.8, "charge": -0.97, "hydrogen_bonds_accepted": 0}, {"atoms": "Si6–O17", "group": "OH", "length_ang": 1.621, "bond_order": 0.79, "charge": -0.97, "hydrogen_bonds_accepted": 0}]}], "barrier": {"at_25_C_kJ_per_mol": {"ωB97M-V": 40.2, "PBE0-D3(BJ)": 52.9, "r²SCAN-D4": 49.2, "LC-ωPBE-D3(BJ)": 45.5, "ωB97M-V in C-PCM": 43.4}, "range_over_the_methods_kJ_per_mol": 12.7, "that_range_as_percent_of_ωB97M-V's_barrier": 32, "by_ωB97M-V_it_runs": "from the separate reactants to saddle 2", "its_parts_by_ωB97M-V_kJ_per_mol": {"energy_in_a_vacuum": -64.1, "the_continuum": 15.7, "zero_point_energy": 24.4, "thermal_enthalpy": -7.0, "minus_T_times_entropy": 71.2}, "the_same_rise_by_the_structures'_B3LYP-D4_kJ_per_mol": 31.6}, "rates": [{"celsius": 25, "barrier_by_ωB97M-V_kJ_per_mol": 40.2, "log10_of_the_rate_per_second_with_1_mol_per_L_of_etchant": {"ωB97M-V": 5.7, "PBE0-D3(BJ)": 3.5, "r²SCAN-D4": 4.2, "LC-ωPBE-D3(BJ)": 4.8, "ωB97M-V in C-PCM": 5.2}, "log10_of_the_dilute_rate_constant_from_the_separate_reactants_by_ωB97M-V_L_per_mol_s": 5.7}, {"celsius": 80, "barrier_by_ωB97M-V_kJ_per_mol": 53.2, "log10_of_the_rate_per_second_with_1_mol_per_L_of_etchant": {"ωB97M-V": 5.0, "PBE0-D3(BJ)": 5.0, "r²SCAN-D4": 5.5, "LC-ωPBE-D3(BJ)": 4.9, "ωB97M-V in C-PCM": 4.5}}], "another_path": {"mechanism": "associative: the centre takes a new group, and the bond breaks afterwards", "points": ["the reactants' complex", {"point": "saddle 3", "what": "Between the two ends of its descents, Si6–O15 forms.", "unstable_mode_per_cm": "139i", "that_mode_mostly_changes": ["Si6–O15"], "free_energy_at_25_C_kJ_per_mol": {"ωB97M-V": 40.0, "PBE0-D3(BJ)": 39.6, "r²SCAN-D4": 33.7, "LC-ωPBE-D3(BJ)": 38.3, "ωB97M-V in C-PCM": 46.3}, "energy_without_thermal_terms_by_ωB97M-V_kJ_per_mol": -35.4, "note": "By ωB97M-V, with the thermal terms, it lies under a neighbouring minimum, and so is no barrier from that side.", "centre": "Si6", "centre's_charge": 1.89, "centre's_neighbours": [{"atoms": "Si6–O5", "group": "O(Si), which leaves", "length_ang": 1.635, "bond_order": 0.7, "charge": -1.02, "hydrogen_bonds_accepted": 0}, {"atoms": "Si6–O7", "group": "OH", "length_ang": 1.706, "bond_order": 0.63, "charge": -0.91, "hydrogen_bonds_accepted": 1, "angle_from_the_leaving_atom": 100}, {"atoms": "Si6–O8", "group": "OH", "length_ang": 1.661, "bond_order": 0.72, "charge": -0.91, "hydrogen_bonds_accepted": 0, "angle_from_the_leaving_atom": 114}, {"atoms": "Si6–O9", "group": "OH", "length_ang": 1.653, "bond_order": 0.73, "charge": -0.91, "hydrogen_bonds_accepted": 0, "angle_from_the_leaving_atom": 119}, {"atoms": "Si6–O15", "group": "OH₂", "length_ang": 2.201, "bond_order": 0.25, "charge": -0.75, "hydrogen_bonds_accepted": 0, "angle_from_the_leaving_atom": 86}]}, {"point": "intermediate 2", "what": "an adduct", "molecules": "Si₂H₇O₈⁻ + C₂H₉N₂⁺ + 3 H₂O", "free_energy_at_25_C_kJ_per_mol": {"ωB97M-V": 40.0, "PBE0-D3(BJ)": 36.9, "r²SCAN-D4": 30.1, "LC-ωPBE-D3(BJ)": 35.2, "ωB97M-V in C-PCM": 47.6}, "energy_without_thermal_terms_by_ωB97M-V_kJ_per_mol": -39.2, "centre": "Si6", "centre's_charge": 1.88, "centre's_neighbours": [{"atoms": "Si6–O5", "group": "O(Si), which leaves", "length_ang": 1.657, "bond_order": 0.67, "charge": -1.02, "hydrogen_bonds_accepted": 0}, {"atoms": "Si6–O7", "group": "OH", "length_ang": 1.749, "bond_order": 0.59, "charge": -0.91, "hydrogen_bonds_accepted": 1, "angle_from_the_leaving_atom": 96}, {"atoms": "Si6–O8", "group": "OH", "length_ang": 1.675, "bond_order": 0.71, "charge": -0.92, "hydrogen_bonds_accepted": 0, "angle_from_the_leaving_atom": 115}, {"atoms": "Si6–O9", "group": "OH", "length_ang": 1.672, "bond_order": 0.7, "charge": -0.92, "hydrogen_bonds_accepted": 0, "angle_from_the_leaving_atom": 119}, {"atoms": "Si6–O15", "group": "OH₂", "length_ang": 1.92, "bond_order": 0.39, "charge": -0.72, "hydrogen_bonds_accepted": 0, "angle_from_the_leaving_atom": 90}]}, {"point": "saddle 4", "what": "Between the two ends of its descents, H34 moves from O15 to N11.", "unstable_mode_per_cm": "795i", "that_mode_mostly_changes": ["N11–H34", "O15–H34"], "free_energy_at_25_C_kJ_per_mol": {"ωB97M-V": 40.2, "PBE0-D3(BJ)": 33.3, "r²SCAN-D4": 24.3, "LC-ωPBE-D3(BJ)": 31.6, "ωB97M-V in C-PCM": 51.1}, "energy_without_thermal_terms_by_ωB97M-V_kJ_per_mol": -32.1, "centre": "Si6", "centre's_charge": 1.86, "centre's_neighbours": [{"atoms": "Si6–O5", "group": "O(Si), which leaves", "length_ang": 1.668, "bond_order": 0.65, "charge": -1.03, "hydrogen_bonds_accepted": 0}, {"atoms": "Si6–O7", "group": "OH", "length_ang": 1.773, "bond_order": 0.56, "charge": -0.92, "hydrogen_bonds_accepted": 1, "angle_from_the_leaving_atom": 94}, {"atoms": "Si6–O8", "group": "OH", "length_ang": 1.685, "bond_order": 0.69, "charge": -0.92, "hydrogen_bonds_accepted": 0, "angle_from_the_leaving_atom": 115}, {"atoms": "Si6–O9", "group": "OH", "length_ang": 1.682, "bond_order": 0.69, "charge": -0.92, "hydrogen_bonds_accepted": 0, "angle_from_the_leaving_atom": 119}, {"atoms": "Si6–O15", "group": "OH₂", "length_ang": 1.838, "bond_order": 0.46, "charge": -0.79, "hydrogen_bonds_accepted": 0, "angle_from_the_leaving_atom": 92}], "other_changing_bonds": [{"atoms": "N11–H34", "length_ang": 1.317, "bond_order": 0.41}, {"atoms": "O15–H34", "length_ang": 1.191, "bond_order": 0.44}]}, "intermediate 1", "saddle 2", "the products' complex"], "barrier_at_25_C_kJ_per_mol": {"ωB97M-V": 40.2, "PBE0-D3(BJ)": 53.5, "r²SCAN-D4": 50.9, "LC-ωPBE-D3(BJ)": 45.5, "ωB97M-V in C-PCM": 51.1}}, "net_reaction": {"about": "That bond's reaction with the neutral reagent, between separate molecules in the continuum with no explicit water, each at 1 mol/L but for water, which is pure. Against eight measured equilibria, ωB97M-V's net reactions are 28 kJ/mol (109%) too favourable for the four in which HF replaces a borate's OH, and 6 (47%) off on average for the rest.", "smiles": "O + O[Si](O)(O)O[Si](O)(O)O >> O[Si](O)(O)O + O[Si](O)(O)O", "free_energy_at_25_C_kJ_per_mol": {"ωB97M-V": 0.0, "PBE0-D3(BJ)": 0.2, "r²SCAN-D4": -0.7, "LC-ωPBE-D3(BJ)": 1.8, "CCSD(T)": 1.7, "ωB97M-V in C-PCM": 1.0}, "energy_without_thermal_terms_by_ωB97M-V_kJ_per_mol": 18.4}, "starts_in_the_search": 10532, "series": ["Si–OSi(OH)₃, with OH or F on the centre, in which what changes is the number of F groups on the centre", "Si(OH)–OSi(OH)₃, with OH or OSi(OH)₃ on the centre, in which what changes is the number of OSi(OH)₃ groups on the centre", "Si(OH)₃ bound to another Si through O, in which what changes is the group that leaves", "Si(OH)₃ bound to a glass's dopant through O, in which what changes is the group that leaves", "Si–OSi(OH)₃, with OH or CH₃ on the centre, in which what changes is the number of CH₃ groups on the centre", "M(OH)₃–OM(OH)₃, in which what changes is the element M", "M(OH)₃–OSi(OH)₃, in which what changes is the element M", "Si(OH)₃–OSi(OH)₃ with each etchant"], "structures_ang": {"the separate cluster": ["O -1.557 0.473 2.389", "Si -0.546 -0.387 1.442", "O -1.241 -1.705 0.764", "O 0.661 -0.760 2.476", "O -0.027 0.503 0.187", "Si 0.542 0.548 -1.333", "O -0.601 0.223 -2.450", "O 1.672 -0.627 -1.416", "O 1.112 2.045 -1.658", "H -2.380 0.815 2.008", "H -1.608 -2.391 1.341", "H 1.400 -1.299 2.157", "H -1.300 0.872 -2.620", "H 2.145 -0.771 -2.250", "H 1.728 2.463 -1.038"], "the reactants' complex": ["O 1.256 0.582 -0.552", "Si 2.104 0.093 0.707", "O 3.266 1.225 1.036", "O 2.895 -1.332 0.464", "O 1.172 -0.070 2.056", "Si -0.222 -0.704 2.656", "O 0.042 -0.958 4.273", "O -0.726 -2.019 1.942", "O -1.390 0.485 2.485", "O -0.203 -3.074 -1.894", "N -1.438 0.668 -0.387", "C -1.826 1.834 -1.217", "C -0.995 3.064 -0.889", "N 0.412 2.938 -1.365", "O 1.043 -0.772 -2.801", "O -2.183 -2.070 -0.225", "O 1.123 -3.364 0.559", "H 0.879 2.032 -0.994", "H 3.861 1.046 1.779", "H 2.309 -2.137 0.480", "H 0.528 -0.276 4.759", "H -1.676 -2.071 0.652", "H -1.211 1.343 2.898", "H 0.235 -2.265 -2.253", "H -0.980 -2.739 -1.389", "H -0.398 0.477 -0.469", "H -1.616 0.826 0.623", "H -1.718 1.554 -2.274", "H -2.884 2.059 -1.027", "H -1.442 3.944 -1.368", "H -0.962 3.238 0.196", "H 0.973 3.743 -1.063", "H 0.454 2.909 -2.391", "H 1.929 -0.956 -3.147", "H 1.191 -0.263 -1.949", "H -3.022 -2.524 -0.057", "H -1.941 -0.204 -0.630", "H 0.432 -2.903 1.119", "H 0.728 -3.358 -0.343"], "saddle 1": ["O 1.570 0.477 -1.284", "Si 1.771 -0.040 0.252", "O 2.370 1.191 1.150", "O 2.839 -1.273 0.264", "O 0.342 -0.532 0.856", "Si -0.725 -0.623 2.093", "O -2.189 -1.343 1.791", "O -0.021 -2.000 2.829", "O -0.587 0.439 3.367", "O 0.434 3.106 1.123", "N -1.629 0.804 -1.360", "C -1.901 -0.570 -1.821", "C -1.198 -0.947 -3.123", "N 0.251 -1.143 -2.915", "O 1.029 3.162 -1.615", "O -1.546 1.098 1.185", "O 2.500 -2.837 2.429", "H 1.067 -0.135 -1.954", "H 1.751 1.960 1.248", "H 2.798 -1.877 1.054", "H -2.865 -0.800 1.363", "H -0.543 -2.437 3.516", "H -0.161 0.042 4.142", "H 0.553 3.264 0.158", "H -0.324 2.482 1.182", "H -0.654 1.051 -1.534", "H -2.192 1.473 -1.889", "H -1.597 -1.274 -1.031", "H -2.989 -0.678 -1.946", "H -1.669 -1.858 -3.533", "H -1.337 -0.144 -3.864", "H 0.731 -1.196 -3.816", "H 0.411 -2.048 -2.463", "H 1.313 2.217 -1.578", "H 1.837 3.663 -1.799", "H -2.366 1.446 1.568", "H -1.686 0.992 0.122", "H 3.039 -2.554 3.182", "H 1.572 -2.555 2.650"], "intermediate 1": ["O 1.367 0.543 -1.286", "Si 1.676 0.015 0.198", "O 2.326 1.190 1.171", "O 2.773 -1.214 0.162", "O 0.300 -0.531 0.889", "Si -0.782 -0.455 2.146", "O -0.427 0.371 3.580", "O -0.090 -1.936 2.851", "O -2.295 -1.184 1.931", "O 0.313 3.115 1.165", "N -1.369 0.817 -1.286", "C -1.826 -0.483 -1.839", "C -1.139 -0.813 -3.154", "N 0.285 -1.209 -2.953", "O 1.085 3.180 -1.562", "O -1.483 1.058 1.417", "O 2.411 -2.694 2.412", "H 0.827 -0.496 -2.337", "H 1.724 1.962 1.293", "H 2.732 -1.812 0.952", "H -0.678 1.305 3.552", "H -0.339 -2.077 3.775", "H -2.296 -2.107 2.220", "H 0.457 3.250 0.202", "H -0.398 2.430 1.238", "H -0.317 0.870 -1.308", "H -1.750 1.608 -1.816", "H -1.624 -1.257 -1.087", "H -2.910 -0.432 -1.998", "H -1.660 -1.647 -3.642", "H -1.152 0.050 -3.834", "H 0.769 -1.302 -3.854", "H 0.349 -2.121 -2.483", "H 1.299 2.204 -1.508", "H 1.941 3.629 -1.618", "H -2.327 1.322 1.810", "H -1.613 0.930 -0.263", "H 1.460 -2.429 2.595", "H 2.385 -3.652 2.266"], "saddle 2": ["O -1.204 -0.999 2.722", "Si -0.654 -1.814 1.428", "O -1.869 -2.233 0.376", "O -0.019 -3.260 1.932", "O 0.378 -0.979 0.528", "Si 1.279 -1.659 -1.368", "O 1.856 -2.936 -0.483", "O 2.054 -0.191 -1.284", "O -0.300 -1.751 -1.896", "O 1.496 1.625 -3.268", "N -0.672 1.466 -0.320", "C -1.844 1.885 0.499", "C -1.447 2.513 1.827", "N -0.674 1.609 2.693", "O 2.169 0.741 1.414", "O -1.117 0.693 -3.031", "O 2.000 -2.040 -2.851", "H -1.061 0.021 2.726", "H -2.490 -2.941 0.602", "H 0.430 -3.280 2.789", "H 1.516 -3.034 0.421", "H 2.130 0.246 -0.413", "H -0.985 -1.872 -1.208", "H 1.786 0.979 -2.580", "H 2.013 1.404 -4.057", "H 0.045 2.200 -0.363", "H -0.951 1.255 -1.306", "H -2.471 0.995 0.645", "H -2.417 2.615 -0.089", "H -2.380 2.781 2.344", "H -0.902 3.455 1.633", "H 0.311 1.594 2.413", "H -0.685 1.964 3.651", "H 2.924 0.337 1.868", "H 1.505 0.009 1.296", "H -0.237 1.061 -3.281", "H -0.911 -0.231 -2.767", "H 1.624 -2.815 -3.289", "H -0.227 0.586 0.047"], "the products' complex": ["O 0.031 -1.442 3.108", "Si -0.159 -1.402 1.467", "O -1.696 -0.872 1.117", "O -0.102 -2.985 1.033", "O 0.924 -0.482 0.726", "Si 1.409 -2.095 -2.410", "O 0.633 -3.324 -1.598", "O 2.417 -2.690 -3.563", "O 0.346 -1.193 -3.231", "O 0.148 1.268 3.824", "N 0.044 1.869 -0.262", "C -0.385 2.017 -1.680", "C -1.721 1.351 -1.971", "N -1.673 -0.117 -1.898", "O 2.321 1.209 2.213", "O -1.793 1.782 1.957", "O 2.274 -1.322 -1.278", "H 0.039 -0.559 3.538", "H -1.883 0.055 1.392", "H 0.145 -3.168 0.098", "H -0.023 -3.844 -2.086", "H 3.160 -3.239 -3.273", "H -0.439 -0.768 -2.706", "H 1.015 1.371 3.348", "H 0.263 1.667 4.699", "H -0.710 2.112 0.408", "H 0.837 2.488 -0.061", "H 0.413 1.602 -2.311", "H -0.470 3.092 -1.887", "H -1.998 1.636 -2.997", "H -2.492 1.773 -1.301", "H -1.675 -0.430 -0.920", "H -2.525 -0.502 -2.309", "H 3.085 0.765 2.609", "H 1.869 0.514 1.648", "H -2.583 2.242 2.275", "H -1.176 1.725 2.727", "H 1.764 -0.990 -0.456", "H 0.364 0.887 0.010"], "saddle 3": ["O -0.032 -2.723 -0.285", "Si 0.546 -1.467 0.627", "O 1.111 -2.059 2.078", "O 1.670 -0.719 -0.210", "O -0.724 -0.543 1.054", "Si -1.465 0.607 1.949", "O -2.270 -0.369 3.094", "O -2.772 1.308 1.201", "O -0.609 1.410 3.112", "O -0.375 -1.931 4.461", "N -1.583 1.585 -1.820", "C -1.221 0.326 -2.482", "C 0.106 0.434 -3.215", "N 1.214 0.850 -2.313", "O -0.462 2.051 0.624", "O 3.303 -2.100 -1.819", "O 2.273 1.677 0.739", "H -0.751 -3.250 0.092", "H 1.933 -2.571 2.056", "H 1.350 0.180 -1.482", "H -2.804 -1.081 2.714", "H -3.621 1.035 1.579", "H -0.100 2.176 2.814", "H 0.217 -2.049 3.689", "H -1.090 -1.364 4.097", "H -1.663 2.340 -2.507", "H -2.505 1.494 -1.389", "H -1.166 -0.462 -1.716", "H -1.972 0.002 -3.224", "H 0.045 1.169 -4.031", "H 0.378 -0.540 -3.644", "H 1.050 1.787 -1.928", "H 2.103 0.890 -2.825", "H -0.780 1.918 -0.325", "H 0.522 1.959 0.617", "H 2.689 -1.614 -1.203", "H 2.731 -2.719 -2.296", "H 2.160 0.725 0.454", "H 2.563 1.638 1.662"], "intermediate 2": ["O -0.034 -2.712 -0.366", "Si 0.511 -1.475 0.595", "O 1.075 -2.118 2.027", "O 1.640 -0.688 -0.202", "O -0.775 -0.590 1.043", "Si -1.404 0.715 1.847", "O -2.182 -0.206 3.115", "O -2.824 1.326 1.202", "O -0.446 1.522 2.955", "O -0.276 -1.722 4.455", "N -1.596 1.463 -1.828", "C -1.165 0.267 -2.566", "C 0.169 0.475 -3.262", "N 1.245 0.880 -2.317", "O -0.582 1.907 0.587", "O 3.419 -1.984 -1.718", "O 2.105 1.748 0.698", "H -0.745 -3.266 -0.010", "H 1.908 -2.611 1.993", "H 1.357 0.198 -1.491", "H -2.761 -0.912 2.794", "H -3.616 0.998 1.650", "H -0.547 1.189 3.858", "H 0.274 -1.927 3.670", "H -1.002 -1.179 4.070", "H -1.648 2.271 -2.454", "H -2.546 1.321 -1.476", "H -1.097 -0.571 -1.857", "H -1.889 -0.027 -3.345", "H 0.094 1.254 -4.035", "H 0.487 -0.460 -3.742", "H 1.067 1.810 -1.920", "H 2.149 0.933 -2.799", "H -0.884 1.756 -0.388", "H 0.415 1.917 0.620", "H 2.746 -1.530 -1.138", "H 2.892 -2.519 -2.330", "H 2.061 0.780 0.444", "H 2.405 1.766 1.619"], "saddle 4": ["O -0.015 -2.734 -0.390", "Si 0.526 -1.502 0.582", "O 1.109 -2.161 2.000", "O 1.646 -0.704 -0.218", "O -0.759 -0.636 1.054", "Si -1.385 0.729 1.780", "O -2.164 -0.175 3.090", "O -2.850 1.262 1.141", "O -0.448 1.548 2.911", "O -0.260 -1.686 4.409", "N -1.626 1.532 -1.748", "C -1.204 0.329 -2.493", "C 0.116 0.519 -3.220", "N 1.243 0.862 -2.309", "O -0.627 1.840 0.526", "O 3.518 -1.994 -1.619", "O 2.140 1.740 0.679", "H -0.722 -3.294 -0.037", "H 1.943 -2.650 1.952", "H 1.356 0.168 -1.485", "H -2.738 -0.889 2.779", "H -3.617 0.917 1.619", "H -0.563 1.209 3.810", "H 0.295 -1.913 3.634", "H -0.979 -1.140 4.009", "H -1.578 2.368 -2.340", "H -2.607 1.437 -1.470", "H -1.142 -0.506 -1.781", "H -1.954 0.061 -3.252", "H 0.039 1.315 -3.974", "H 0.381 -0.417 -3.729", "H 1.137 1.799 -1.905", "H 2.128 0.870 -2.828", "H -1.027 1.709 -0.588", "H 0.358 1.878 0.559", "H 2.810 -1.540 -1.082", "H 3.048 -2.680 -2.115", "H 2.075 0.772 0.435", "H 2.397 1.757 1.613"]}, "run_times": ["search by a learned potential (OrbMol-v2) plus a model of solvation (39 atoms): 888 s on 32 vCPUs (Intel Xeon).", "convergence of saddles, with the descents to their ends, by B3LYP-D4 in C-PCM water, in PySCF, 4 runs (39 atoms): 963 to 4,862 s each on 16 vCPUs (AMD EPYC).", "relaxation of the lowest candidates by B3LYP-D4 in C-PCM water, in PySCF, 4 runs (39 atoms): 698 to 1,111 s each on 16 vCPUs (AMD EPYC, Intel Xeon).", "vibrations by B3LYP-D4 in C-PCM water, in PySCF, 16 runs (39 atoms): 677 to 1,286 s each on 32 vCPUs (AMD EPYC, Intel Xeon).", "def2-TZVPD single points in PySCF, in four functionals in SMD water, and in ωB97M-V also in C-PCM and a vacuum, 10 runs (39 atoms): 1,411 to 2,164 s each on 8 vCPUs (AMD EPYC, Intel Xeon).", "search by a learned potential (OrbMol-v2) plus a model of solvation, 2 runs (15 to 24 atoms): 152 to 1,442 s each on 16 vCPUs (AMD EPYC).", "relaxation of the lowest candidates by B3LYP-D4 in C-PCM water, in PySCF, 2 runs (15 to 24 atoms): 288 to 308 s each on 8 vCPUs (Intel Xeon).", "vibrations by B3LYP-D4 in C-PCM water, in PySCF, 2 runs (15 to 24 atoms): 172 to 399 s each on 16 vCPUs (AMD EPYC).", "search by a learned potential (OrbMol-v2) plus a model of solvation, 2 runs (3 to 9 atoms): 10 to 208 s each on 4 vCPUs (AMD EPYC).", "relaxation of the lowest candidates by B3LYP-D4 in C-PCM water, in PySCF, 2 runs (3 to 9 atoms): 17 to 57 s each on 4 vCPUs (AMD EPYC).", "vibrations by B3LYP-D4 in C-PCM water, in PySCF, 2 runs (3 to 9 atoms): 7 to 62 s each on 4 vCPUs (AMD EPYC).", "def2-TZVPD single points in PySCF, in four functionals in SMD water, and in ωB97M-V also in C-PCM and a vacuum, 4 runs (3 to 24 atoms): 18 to 461 s each on 4 vCPUs (AMD EPYC, Intel Xeon)."]}